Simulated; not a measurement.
{"property": "adsorption energy", "adsorbate": "HI", "adsorbate_name": "hydrogen iodide", "adsorbate_formula": "HI", "surface": "Ru(0001), with a full layer of H in fcc hollows", "series": ["Adsorption of the hydrogen halides on Ru(0001), with a full layer of H in fcc hollows, changing the halogen", "Adsorption of HI on Ru(0001), changing how the surface is ended"], "definition": "The energy of the slab with one adsorbate, less those of the relaxed clean slab and the free adsorbate, so that a negative one means binding. It has no zero-point, thermal or spin–orbit term.", "method": "Plane-wave PAW DFT, with a dipole correction and Gaussian smearing of 0.2 eV, extrapolated to none. r²SCAN+rVV10 relaxed the slabs at a cutoff of 570 eV with a shifted 2×2 mesh, and their energies are single points with a shifted 3×3 mesh. rev-vdW-DF2 and vdW-DF2 each relaxed the lowest structure and its references again, with no search of its own (so a looser form may be lower in it) and with the slab scaled to its own lattice, at 510 eV (570 for vdW-DF2). The free adsorbate is in a box, at Γ with 0.01 eV of smearing. The DFT code's cutoffs are the middle of a smooth edge, and its single points have its search for lower electronic states. The slab's runs have no spin.", "slab": "The slab was cut from the bulk crystal, with 4 atomic layers. The lowest 2 are held at the bulk's places. Its cell has 64 Ru and 16 H, and one adsorbate on one side, which is 0.99 per nm².", "search": "The learned potential PET-MAD with D3 and another learned potential proposed poses from 208 starts and 24 further moves. DFT took a few steps in 10 trials, and went on to relax 4. The search was for the whole molecule, and didn't look for its reactions, whose products may lie much lower. Starts were put in contact, so a barrier may lie between the gas and a structure here.", "known_errors": "This sort of face wasn't checked against measurements. On others r²SCAN+rVV10 mostly bound small adsorbates too strongly, with mean errors of 23% for atoms, radicals and CO on bare metals, 31% for other molecules there and 41% on bare conducting compounds. Against the RPA on its own structures, on Cu, Ru, Mo and TiN, r²SCAN+rVV10 bound molecules more strongly by 0.42 eV on average (44%, in 38 cases), and atoms and radicals by 0.45 eV (12%, in 17). rev-vdW-DF2 did so by 21% and 13%. In 70 random cases, two searches that were at least as thorough as this one differed by over 0.05 eV in five (by up to 1.2 eV, or about 50%), and in a sixth only one of them found a minimum with the molecule whole. So a lower structure is missed in a few per cent or more. In 25 cases, 1.3 to 2 times the area moved the energy by 0.02 eV on average (1%), and 0.19 at most. On ten metallic faces two more held layers moved CO's and O's energies by 0.06 eV on average (2%), and by 0.13 at most.", "adsorption_energy_eV": {"r²SCAN+rVV10": -0.26, "rev-vdW-DF2": -0.22, "vdW-DF2": -0.21}, "agreement": "The 3 functionals agree on the sign. They span 0.05 eV, or 19% of r²SCAN+rVV10's value.", "in_r²SCAN+rVV10": {"geometry": {"about": "A bond here is a distance within 0.4 Å of the sum of two covalent radii, or 0.3 Å with H.", "binding": "No atom of it is within bonding distance of the surface, and it has no ordinary hydrogen bond.", "pair_that_comes_nearest_to_a_bond_ang": {"adsorbate I to surface Ru": 4.12}, "height_of_its_lowest_I_over_the_outermost_Ru_ang": 3.84, "its_most_changed_bonds_free_and_adsorbed_ang": {"I–H": [[1.612, 1.62]]}, "largest_move_in_the_slab_but_for_H_ang": {"Ru": 0.0}, "shortest_distance_to_its_periodic_images_ang": 10.79}, "parts_of_the_energy_eV": {"straining_the_slab": 0.0, "straining_the_adsorbate": 0.0, "joining_the_two_in_those_shapes": -0.26}, "rVV10's_term_within_the_whole_eV": -0.18, "bader_charges_e": {"net_on_the_adsorbate's_atoms": 0.0}, "dipole_of_the_free_adsorbate_debye": 0.48, "work_function_clean_and_covered_eV": [5.08, 4.88], "d_band_centre_of_the_clean_site_from_the_fermi_level_eV": {"Ru": -1.82}, "vibrations": {"about": "Harmonic and unscaled. The slab is fixed. Modes against the surface are rough, and those under 100 cm⁻¹ aren't listed.", "free_per_cm": [2319], "adsorbed_per_cm": [2270, 155, 154], "change_of_zero_point_energy_on_adsorption_eV": 0.02}, "other_relaxed_structures": [{"binding": "No atom of it is within bonding distance of the surface, and it has no ordinary hydrogen bond.", "energy_from_the_same_zero_eV": -0.23}], "structure": {"about": "In Å, from the slab's nearest atom, with z along the outward normal.", "cell_ang": [[10.788, 0.0, 0.0], [-5.394, 9.343, 0.0], [0.0, 0.0, 24.0]], "adsorbate": ["I 1.30 -0.77 2.81", "H 1.31 -0.78 4.43"], "nearest_atoms_of_the_slab": ["H 0.00 0.00 0.00", "H 1.35 -2.35 0.00", "H 2.71 0.00 0.00", "Ru 0.00 -1.56 -1.03", "Ru 1.35 0.78 -1.03", "Ru 2.70 -1.56 -1.03", "H -1.34 -2.34 0.01", "H 1.35 2.33 0.01", "H 4.05 -2.34 0.01", "Ru -1.35 0.78 -1.03"]}}, "as_the_other_functionals_relaxed_it": {"rev-vdW-DF2": {"lattice_longer_by_percent": 0.5, "distance_from_its_I_to_Ru_ang": 4.15}, "vdW-DF2": {"lattice_longer_by_percent": 3.6, "distance_from_its_I_to_Ru_ang": 4.34}}, "orbital_levels_from_the_vacuum_eV": {"about": "An empty level within 1.2 eV of the vacuum is left out.", "r²SCAN+rVV10": {"free_adsorbate": {"highest_filled": -7.08, "lowest_empty": -1.46}}}, "runs_below": "They are those on the slab with its adsorbate, and any that ran out of memory. The references' had like inputs, and are left out with their warnings. The first steps were stopped after six on purpose, which the DFT code can call a failure.", "run_times": ["relaxations with a learned potential, and not DFT (82 atoms): 12 s on one shared H100.", "search for poses with the learned potential PET-MAD-S 1.6.0 and D3 (82 atoms): 677 s on 16 vCPUs (AMD EPYC).", "r²SCAN+rVV10 first steps from several poses in the DFT code, 3 runs (82 atoms): 459 to 644 s each on 8 vCPUs (AMD EPYC, Intel Xeon).", "r²SCAN+rVV10 forces at displaced structures, for vibrations, in the DFT code (82 atoms): 1,091 s on 8 vCPUs (Intel Xeon).", "r²SCAN+rVV10 single point, 4 runs (82 atoms): 366 to 753 s each on 8 vCPUs (AMD EPYC, Intel Xeon).", "rev-vdW-DF2 relaxation (82 atoms): 80 s on 8 vCPUs (AMD EPYC).", "rev-vdW-DF2 single point (82 atoms): 232 s on 8 vCPUs (Intel Xeon).", "vdW-DF2 relaxation (82 atoms): 115 s on 8 vCPUs (AMD EPYC).", "vdW-DF2 single point (82 atoms): 291 s on 8 vCPUs (Intel Xeon)."]}